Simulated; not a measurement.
{"formula": "Ta2Fe3Si", "space_group": "P6_3/mmc", "property": "optical response and colour of a metal", "method": {"name": "r²SCAN", "program": "dft", "known_error": "In our tests on 21 metals, its reflectance near 633 nm missed the measured one by 4 percentage points in the median, but by 19 to 28 in copper, TiN and AuAl₂, and in an earlier test by 38 in VN."}, "notes": ["The spectrum is that of independent particles, without local fields or spin–orbit coupling. The free electrons' damping isn't calculated, but taken as 0.1 eV. The transitions between bands are smeared by 0.1 eV, and their lifetimes, which would smooth peaks and dips, are left out.", "A reflectance is a flat surface's at normal incidence, and the colour is that of its mirror reflection in daylight. They and ε are means over polarisations. The film is free-standing and has that mean ε, and the sunlight is AM1.5G. The sphere is far smaller than the wavelength, and a value for a range is a mean over photon energy. The dip is the lowest clear local minimum from 390 to 750 nm, and its place is only rough.", "These are the figures of the magnetic order that is given, and can change much with that order. The plasma energy and colour can be far off if the moments are false.", "The lowest plasmon is taken as the first energy at which ε₁ rises through zero with an ε₂ under 2, or under 5 if that zero is sharp. The strongest peak of energy loss can lie far higher. Over 8 eV ε₁ often grazes zero, so the plasmon can be many eV wide, and another zero could have counted. Its energy hasn't been tested against measurement.", "The remaining notes are on the crystal's structure and ground state.", "r²SCAN can give a metal moments that are too large, or that the real one lacks, and can choose the wrong order."], "structure": {"cell": {"a": 4.802, "c": 7.917}, "sites": [["Ta", "4f", "1/3", "2/3", 0.0625], ["Fe", "6h", 0.8298, 0.6596, 0.25], ["Si", "2a", 0, 0, 0]], "relaxed_in": "r²SCAN", "starting_structure": "a calculated one from the Open Quantum Materials Database"}, "values": {"unscreened_plasma_energy_of_free_electrons_eV": 2.44, "least_unscreened_plasma_energy_over_polarisations_eV": 2.22, "polarisation_of_plasmon_and_onset": "along c", "lowest_plasmon_eV": 21.42, "interband_onset_eV": null, "reflectance_percent": {"450 nm": 57, "550 nm": 53, "633 nm": 57, "650 nm": 57}, "permittivity_at_633_nm": {"ε1": 0.36, "ε2": 25}, "dip_in_reflectance": {"wavelength_nm": 550, "reflectance_percent": 53}, "interband_ε2": {"0.5 eV": 76, "0.75 eV": 64, "1 eV": 58, "1.25 eV": 44, "1.5 eV": 31, "2 eV": 24, "3 eV": 17, "5 eV": 10}, "colour_CIELAB": {"L*": 79, "a*": 2, "b*": -2, "C*": 3}, "sunlight_absorbed_by_an_opaque_piece_percent": 40, "daylight_through_a_10_nm_film_percent": 19, "width_of_hyperbolic_range_eV": 0.0, "absorption_of_a_small_sphere_in_water_um2_per_um3": {"400 to 700 nm": 12, "700 to 1350 nm": 4.1}, "mean_interband_ε2_from_800_to_2500_nm": 54}, "ground_state": {"method": "r²SCAN", "program": "dft", "energy_above_hull_meV_per_atom": 0, "magnetic_order": "antiferromagnetic"}, "notes_on_the_results": {"notes": ["The free electrons' plasma energy is 2.44 eV (2.2 across c and 2.8 along c). The plasmon is given for light polarised along c, where the crystal conducts best. That polarisation's ε₁ first rises through zero at 1.35 eV, but with an ε₂ of 33 that is too damped to count as a plasmon. The lowest zero that is sharp, or has little loss, is the plasmon at 21.42 eV.", "For light polarised along c, the ε₂ of the transitions between bands is already over 1 at 0.3 eV, the lowest energy that is looked at, so no onset is given. A clear window, in which it stays under 1 just above the plasmon, is looked for only where the plasmon lies under 5 eV.", "At 633 nm, by axis, ε is 1.3 + 23i across c and −1.5 + 28i along c. Depending on the polarisation, it reflects 55% across c and 60% along c, a contrast of 5 points.", "The absorption of a small sphere of it in water has no strong, clear peak between 0.5 and 5 eV, but rises to 53 μm² per μm³ by 5 eV. The sphere's plasmon needs ε₁ near −3.5 and a small ε₂.", "From 0.3 eV, the lowest energy that is looked at, to 1.10 eV, ε₁ is negative for one polarisation and positive for another, and that is the widest of several such stretches. But to count as hyperbolic it has to be larger in size than ε₂ in both, and no such range is 0.05 eV wide. Within that stretch it comes nearest at 0.49 eV, where ε is 26 + 81i across c and −28 + 84i along c."]}, "run_times": {"this_property": ["r²SCAN single point with independent-particle optics (12 atoms, 700 k-points, 180 bands, k·p interpolation between the k-points, spin-polarised): 85 s on 16 vCPUs (AMD EPYC)."]}}